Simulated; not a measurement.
{"material": "amorphous Hf₇₄La₂₆ oxynitride with 41% N", "nominal_atomic_percent": {"Hf": 29.0, "La": 10.19, "N": 24.93, "O": 35.88}, "how_its_cells_were_made": "The learned potential PET-MAD-S 1.6 cooled 6 melts of about 98 atoms (starting temperature 4400 to 4500 K) at 97 to 99 K/ps, with its pressure corrected to DFT's, to 45% of their starting temperature, and then to 300 K in a few ps. VASP, in r²SCAN+rVV10 without spin, then relaxed each glass's atoms and volume at 0 K. Springs kept the hot anions from pairing. So fast a quench leaves more disorder than a real glass has, and the composition may really crystallise or unmix.", "cell": "Number 2 of 6. One cell's values scatter about the glass's.", "atoms_in_the_cell": {"Hf": 28, "La": 10, "N": 24, "O": 35}, "structure": {"method": "A learned potential's quench, last relaxed in r²SCAN+rVV10 by our DFT code.", "cubic_cell_side_angstrom": 11.153, "positions_angstrom": {"Hf": [[9.2, 9.67, 1.84], [3.28, 7.27, 9.51], [7.42, 6.94, 1.81], [10.14, 8.57, 7.44], [1.69, 5.5, 3.92], [8.09, 10.35, 10.2], [5.94, 5.45, 9.79], [3.54, 3.27, 9.84], [4.84, 5.82, 4.22], [3.22, 1.02, 1.01], [7.37, 2.38, 9.28], [2.08, 4.84, 7.14], [0.07, 2.68, 5.3], [0.67, 5.86, 9.72], [5.76, 3.55, 1.77], [3.39, 5.64, 1.24], [5.26, 2.82, 7.09], [4.9, 8.97, 0.41], [9.05, 1.59, 2.57], [9.42, 6.47, 4.33], [5.49, 11.1, 6.14], [0.94, 3.07, 1.72], [8.78, 4.16, 0.47], [7.5, 3.18, 4.8], [4.57, 11.02, 9.18], [8.75, 6.99, 9.99], [7.21, 9.19, 4.14], [4.12, 8.87, 3.46]], "La": [[6.42, 7.82, 7.13], [3.28, 2.3, 4.15], [1.98, 10.66, 6.97], [0.72, 10.38, 3.82], [6.28, 0.21, 1.96], [8.78, 0.63, 6.55], [9.36, 4.69, 7.45], [1.37, 9.84, 10.62], [11.05, 7.14, 1.62], [10.83, 2.09, 9.55]], "N": [[8.55, 0.16, 0.81], [8.32, 10.8, 3.44], [3.28, 3.36, 7.77], [5.61, 7.6, 4.85], [9.46, 2.1, 4.54], [5.89, 1.0, 8.0], [7.44, 5.86, 0.02], [1.23, 3.51, 3.75], [10.19, 2.78, 1.21], [0.2, 6.8, 3.95], [7.39, 2.69, 2.77], [6.08, 10.31, 10.54], [8.68, 8.4, 0.27], [3.39, 6.9, 2.97], [6.12, 8.65, 2.16], [2.0, 2.56, 0.01], [3.56, 9.18, 9.95], [4.6, 1.89, 2.13], [0.06, 9.58, 1.71], [9.04, 3.6, 9.64], [8.65, 8.01, 3.22], [8.73, 0.75, 9.03], [5.64, 3.68, 8.94], [3.7, 10.13, 1.61]], "O": [[10.21, 5.76, 10.94], [8.55, 8.83, 8.66], [0.45, 4.63, 6.0], [1.45, 5.19, 1.69], [7.48, 6.18, 8.53], [3.98, 1.27, 6.05], [4.57, 6.92, 0.02], [1.92, 6.61, 8.11], [8.59, 4.82, 5.17], [2.68, 9.59, 4.64], [1.49, 7.46, 10.82], [7.21, 9.82, 6.14], [4.73, 4.37, 0.19], [9.07, 5.64, 2.27], [4.87, 6.64, 8.5], [6.21, 5.48, 2.66], [4.44, 9.86, 7.36], [4.38, 1.47, 10.47], [9.1, 7.34, 6.17], [6.65, 1.47, 5.42], [10.56, 2.22, 7.19], [0.52, 9.35, 8.53], [0.62, 4.24, 8.65], [3.92, 4.35, 2.75], [2.68, 5.26, 10.26], [1.72, 1.21, 2.39], [5.42, 10.4, 4.14], [10.62, 10.01, 6.11], [7.05, 2.99, 0.16], [1.3, 1.11, 5.26], [10.37, 6.79, 8.59], [3.1, 5.39, 5.42], [2.46, 0.29, 9.02], [5.56, 3.99, 5.22], [7.62, 3.07, 7.16]]}}, "density": {"method": "The volume that VASP's r²SCAN+rVV10 gave after the learned potential's quench.", "known_error": "It was 4% from the measured density (root mean square) in 45 oxide glasses and dense films.", "g_per_cm3": 8.72}, "thermal_conductivity": {"method": "Calculated by the harmonic theory of Allen and Feldman, in r²SCAN+rVV10 without spin, by our plane-wave PAW DFT code. That relaxed the cell's atoms again at its volume, to 0.003 eV/Å, and found its force constants by perturbation theory, at 500 eV and Γ. They were interpolated to 4×4×4 wavevectors, with the long-ranged forces of the Born charges. A mode's diffusivity sums its couplings to the others by the heat flux, and we gave that sum's delta function a Gaussian's standard deviation of 1 meV, which is four spacings of the lower half of the modes. The modes have Bose–Einstein statistics, and the structure is frozen at every temperature. Anharmonicity, the long free paths of sound waves, any electrons' heat and a film's interfaces are left out.", "known_error": "It usually reads low, and it failed its check on films. For about 55 bulk oxide glasses at room temperature, it gave a median 0.8 of the measured value, and 0.65 to 1.1 for eight in ten. About a quarter of those were measured as diffusivities, which we multiplied by our own heat capacities. For 19 oxide and nitride films the median was 0.8 too, but that range was 0.5 to 1.6, and it predicted the changes between one laboratory's films no better than assuming none. In–Zn and In–Ga–Zn oxides read 0.45 to 0.75, and no oxide of Hf or Zr could be checked. Other temperatures are nearly unchecked, and the cold values can be much lower still, as Si₃N₄'s was at 100 K.", "at_300_k_w_per_m_k": 0.737, "along_x_y_and_z_at_300_k_w_per_m_k": [0.695, 0.728, 0.789], "by_temperature_w_per_m_k": {"100 K": 0.386, "150 K": 0.517, "200 K": 0.616, "250 K": 0.687, "300 K": 0.737, "400 K": 0.799, "500 K": 0.833, "600 K": 0.854}}, "dielectric_response": {"method": "Perturbation theory in r²SCAN+rVV10 by our DFT code, on a shifted 2×2×2 mesh, with the ions' part from the harmonic modes at Γ. One soft mode can dominate that part in a cell.", "known_error": "These weren't themselves checked against measurements. In 356 oxide cells both constants were a median 2% above those of a method in VASP, whose static constant erred by about 25% against measured oxides. That one was 1.6 to 1.8 times too high for five of nine films with much La or Zr, and only 0.4 to 0.6 of the four highest measured constants, those of Nb₂O₅, SrTa₂O₆, LaLuO₃ and a bismuth borate.", "electronic_dielectric_constant": 5.5, "static_dielectric_constant": 23.8, "mean_born_charges_e": {"Hf": 4.67, "La": 4.17, "N": -3.26, "O": -2.69}}, "run_times": ["r²SCAN+rVV10 relaxation, perturbation theory with a field and Allen–Feldman sums in our DFT code (97 atoms): 860 s on 16 vCPUs (AMD EPYC)."]}